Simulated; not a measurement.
{"film": "Mo", "face": "Mo(110)", "precursor": "Mo(PF3)6", "co_reactants": ["O2"], "about": "A calculated cycle of thermal atomic layer deposition (ALD), in growth on one face of the film itself, so it says nothing of nucleation on another material. Its values are calculated, and use a measurement only where they say so. The precursor and the process may never have been tried, and volatility wasn't calculated. * marks an adsorbed species, (g) a gas and (s) a solid. Formulas show which atoms are joined, and no multiple bonds.", "caveat": "In rev-vdW-DF2's tests of this slab with Cl, CO and an adatom, a finer k-mesh than the energies' moved an energy of adsorption by up to 0.03 eV (1.5%), a wider cell (where the site was the same) by 0.02 eV (0.8%), and more held layers by 0.02 eV (0.9%), where the percentages are of those energies' mean size.", "series": ["Thermal ALD on Mo(110) with O2, in which the metal's precursor changes", "Thermal ALD on Mo(110) from Mo(PF3)6, in which the co-reactant changes", "Thermal ALD from Mo(PF3)6 and O2, in which the film or its face changes"], "conditions": "Mo(PF3)6 at 10 Pa for 2 s, then O2 at 100 Pa for 10 s, each followed by 5 s in vacuum.", "method": {"slab": "The slab was cut from the crystal at rev-vdW-DF2's lattice (a = 3.149 Å), and is 6.7 Å thick, with its lowest 50% of atoms held.", "dft": "Plane-wave PAW DFT in our DFT code. Each adsorbed fragment and each step was calculated alone on a slab about 11 to 14 Å wide. Learned potentials proposed poses and paths, and rev-vdW-DF2 gave the structures and the adsorbates' harmonic vibrations. r²SCAN+rVV10, optB88-vdW and RPBE are single points on those. optB88-vdW is close kin to rev-vdW-DF2, so their agreement shows little. RPBE has no dispersion, and can leave a molecule unbound on those structures, which acts as a false barrier to its landing, so its kinetics means little for bulky precursors.", "network": "The steps were listed by rule: the loss of each ligand, the scissions of small fragments, chosen transfers of H and of ligands, and the ways to volatile products. A step outside that list may be faster. A metal complex or silane that any of our cycles doses is taken only in the pose in which it lands, even where a step makes it on the face. Some have a form that is lower by 0.2 to about 2 eV, so such a step can be far too slow.", "rates": "Harmonic transition-state theory, on the adsorbates' own modes less a saddle's lowest, with those under 50 cm⁻¹ raised to that, and ideal gases with their full entropy. There's no tunnelling, and equivalent paths count once. Diffusion and a molecule's landing in its adsorbed state are assumed to have no barrier. An atom joins or leaves a solid, with no barrier, as a bare adatom. On a flat face a lone one usually lies well above the solid, so the last ligand may leave more easily at a real step or island. A metal atom can also do so with one of the face's O, as at a kink, and in a further run with one halogen. Either can give etching, which may or may not be real. Where DFT's layers of a compound film's own elements, or of Al or Zn, gather into islands, atoms also pass straight between those and the solids, which can speed etching as well as growth, though a step's values are a lone adatom's. Other atoms first have to leave theirs.", "simulation": "Our own mean-field rate equations, with 15 sites a nm² and nothing fitted to measurements, ran from the clean face for up to 100 cycles. Residues can go on building up for thousands, so even a growth that isn't marked as still changing may later fall, or stop. By-products never return, one with a metal, Si or B but no C or H leaves no faster than its vapour pressure in that functional allows (where it isn't also a reactant, and the calculated solids and 100 Pa of O2 can make it up; RPBE's is often many powers of ten above the others', and can give false etching), and the face keeps its structure. In a cycle, residues stay on top and block the face, and a solid that their chemical potentials favour is only noted. The precursor was also run by itself, on the steps that all its cycles on this face share, and once more with its metal's carbides, nitrides, oxides and phosphides free to grow and one atomic layer of the film within reach. Any carbon of its own can also become graphite, with no barrier, in a third such run, and in no other. In those three its own O, and its N except on a nitride, are crowded as its other fragments are. No other solid has a surface of its own, so the model can miss the growth of an oxide that ends a real window. The cycles ended sooner only where they repeated exactly, or were very slow to integrate. Any others are marked as still changing if their deposit varied by over 5% plus 0.005 atoms a nm² in the last 30, unless they swing. A swing's mean can depend on the time steps. Bare foreign adatoms that are under 1e-20 a site name no solid, unless the face also holds islands of them, or bare carbon chains.", "crowding": "A fragment's binding weakens as in DFT's layers of it, or of one with the same two or more atoms other than H, and steeply beyond the densest, which a small cell can make too sharp for a large ligand. Any other, and NH3, is raised by the layer's spreading pressure times its van der Waals footprint, and if it's volatile by at most its binding. Any attraction in DFT's layers is left out, unless single atoms gather into islands. A gas with a calculated vapour pressure counts as volatile above 1e-4 Pa, a sharp switch that can itself start or stop the growth. Only this cycle's own layers lend their curves, so another cycle on this face may crowd the same fragment differently. A molecule that may lie on top of the layer takes almost no room, so one that evaporates slowly can pile up past a layer. A metal complex's saddle is raised as its reactants are, and any other by the mean of its two sides. There are no hydrogen bonds between unlike species, so NH3 and H2O are hindered too much. In 5678 of our rev-vdW-DF2 calculations of a fragment or a saddle in a layer of another, made after this rule was chosen, the mean rise was 0.52 eV, and 0.80 eV by this rule, whose mean error was 0.50 eV (77% of the rises' mean size). 40% of those layers were of O, CO, Cl or F, and 75% on pure metals. A full layer can jam, since a step's products need their whole size in it, which can give a false lack of growth. Growth can be very sensitive to those sizes: making one residue 7% smaller cut one cycle's a hundredfold, and giving fragments that differ only in H their own sizes, in place of one, moved some onsets by over 200 K, in several functionals alike. The model also assumes that H crowds only H, that bare metal atoms crowd only each other, that a co-reactant's own O, N, halogen, Si, B, Al or Zn species crowd only each other (but for O beside a halide or oxide precursor), and that all the rest crowd each other. In DFT's layers those groups do crowd each other. The assumption stands in for a real layer's defects and for reactions on top of it, so the groups' amounts can add up to more than a real face holds. One further run has a single group."}, "checks_against_measurements": ["This model missed our pass mark against published processes (70% of each outcome right, and temperatures within 50 K, better than guessing their median and 75% in order). So did an earlier version, whose cases guided its changes. It ran at its own doses, on flat faces, and is fitted to no case, but wasn't built blind to any. Growth counted, self-limited or not, at any temperature that the paper tried, unless one foreign solid stayed favoured. The figures are rev-vdW-DF2's. Its new cases are too few for a pass. Of 6 processes that grew the metal, it grew it in 3, but all of those are just old cases with one more dose. In 6 that grew an oxide or a nitride, it grew no metal, but nothing else either. For 7 precursors, its temperatures of decomposition were a mean 219 K from the published ones (42% of the absolute temperature; +162 K with its sign), or 120 K (23%; +40 K) if their carbon can become graphite, against 85 K for guessing their median. Many of the published ones are only upper bounds, and one is disputed. On the old cases, which are no test of the changes, it grew the metal in 19 of the 24 that did (RPBE in 4, and rev-vdW-DF2 in 2 if every adsorbate crowds every other), and wrongly in 3 of the 11 that didn't. It was off by 78 K (16%; +58 K) in 18 lowest reported temperatures of growth, against 47 K for guessing, and by 267 K (50%; +255 K) in 8 of decomposition, or 126 K (24%; +37 K) with graphite, against 86 K. Temperatures outside 50 to 650 °C count as those ends, and without graphite 9 of the 15 precursors didn't decompose below 650 °C. Most of the processes that grew the metal burn the ligands of Ru, Rh or Ir, and none confirms the model's growth from a chloride, or of a silicide or an aluminide.", "The model also missed our pass mark on published processes for Co, Cu, Ni, Pt, W and four nitrides, with no silicide or aluminide among them. They were listed beforehand, but the model was then changed after runs on closely related cycles, and a few weren't calculated. In rev-vdW-DF2 it grew the metal in 13 of 15 that did (7 if every adsorbate crowds every other, and 4 in RPBE), though two of those were only a Cu precursor's own decomposition. The count stayed at 13 until more of nitrogen's steps were added, which made it 14, but that came after these results had been seen, so the gain is no test. It grew the metal in just 2 of 12 more that had been set aside as poorer tests. It grew a conducting nitride in 2 of 10 that did, and only from 450 °C. Of 28 that gave an oxide, another nitride or nothing, it wrongly grew the conductor in 11 (4 with that crowding), and nothing in 14. With O₂ or O₃ as the only co-reactant, all 12 processes of Co, Cu, Ni and W really gave oxides, but it gave the metal in 7. It was off by a mean 122 K (23% of the absolute temperature; +89 K with its sign) in 11 lowest reported temperatures of growth, most of all on the nitrides, against 79 K for guessing their median. In 11 temperatures of decomposition, many only bounds and none on Cu or Ni, it was off by 264 K (51%; +264 K), or 135 K (26%; +84 K) with graphite, against 66 K. Those figures count as 650 °C the 2 that didn't grow below that, and the 7 that didn't decompose (1 with graphite).", "Against the tabulated enthalpies of 26 whole reactions of 12 precursors (halides, carbonyls and RuO₄), for each molecule of precursor, the mean absolute error was 1.57 eV (47% of the mean size) in rev-vdW-DF2, 1.59 (47%) in r²SCAN+rVV10, 1.94 (57%) in optB88-vdW and 1.76 (52%) in RPBE. Every one was too far uphill in every method, so the methods' spread doesn't show this error. VASP repeated three of them in all but RPBE, and was a further 0.05 to 0.36 eV uphill (2% to 13% of the error). In rev-vdW-DF2, 93 differences between them of over 0.3 eV (5.1 on average) were 15% off, and 95% had the right sign. So rev-vdW-DF2 missed our pass mark (0.5 eV and 15%). For 3 that burn two precursors' ligands, the mean absolute error was 5.53 eV (8.9% of the mean size) in rev-vdW-DF2, 4.46 (7.1%) in r²SCAN+rVV10, 5.67 (9.1%) in optB88-vdW and 4.88 (7.8%) in RPBE. So rev-vdW-DF2 missed our pass mark (the same).", "Against 15 barriers of small molecules on Ru, Rh, Ir and NiAl, derived from measurements (three are those of functionals that match molecular beams, one of them RPBE), the mean absolute error was 0.41 eV (46% of the mean size) in rev-vdW-DF2, 0.50 (55%) in r²SCAN+rVV10, 0.35 (39%) in optB88-vdW and 0.16 (18%) in RPBE. On average rev-vdW-DF2 put the 7 from the gas 0.56 eV (77%) too low, the 5 splittings on the surface 0.29 eV (31%) too low and the 3 recombinations 0.28 eV (22%) too high. In rev-vdW-DF2, 29 differences between them of over 0.2 eV (0.87 on average) were 58% off, and 86% had the right sign. So rev-vdW-DF2 missed our pass mark (0.2 eV and 25%, with differences under 50% off and 85% right in sign). RPBE met it. Trends between faces are barely tested. No measured case had a halogen, a precursor or a large ligand, or was on Mo or a silicide.", "Against 9 binding energies of H, O and small molecules on Ru, Rh and Ir, derived from measurements, the mean absolute error was 0.33 eV (29% of the mean size) in rev-vdW-DF2, 0.49 (43%) in r²SCAN+rVV10, 0.33 (29%) in optB88-vdW and 0.29 (25%) in RPBE. In rev-vdW-DF2, all of them were too strong. RPBE's error is mostly that of NH₃ and two alkanes, which it binds too weakly or not at all. In rev-vdW-DF2, 7 differences between them of over 0.2 eV (0.61 on average) were 25% off, and 100% had the right sign. So rev-vdW-DF2 missed our pass mark (0.2 eV and 25%, with differences under 50% off and 85% right in sign). Trends between faces are barely tested. No measured case had a halogen, a precursor or a large ligand, or was on Mo or a compound."], "this_network": {"fragments": 35, "steps": {"with a saddle": 33, "with no saddle on their lowest proposed path": 3, "with an estimated top": 5, "dropped, since a fragment of theirs falls apart by itself": 1}, "layers": 4}, "how_steps_are_given": "Each functional's list is the reaction energy and the barrier (electronic, in eV), and log10 of the rate constant per second at 200, 300 and 400 °C. All are for the bare face, and count from reactants that lie apart, so crowding changes them. A rate is the constant times each reactant's coverage, and a landing's is for one site at its dose's pressure. The bonds and the prefactor are rev-vdW-DF2's, and the prefactor goes with the electronic barrier at 300 °C. The lists of fastest steps rank only scissions, chosen transfers and desorption, and not additions or most other reverse steps, which may be faster.", "cycle": {"simulation": "rev-vdW-DF2's at 400 °C", "outcome": "no growth of Mo, with solid MoO2 favoured", "route": "A closed route for one unit of film, which doesn't run at any useful rate. It's pieced together from the commonest steps in any of that simulation's cycles, with a preference for taking up a co-reactant and for ordinary by-products.", "net": {"reaction": "Mo(PF3)6(g) + O2(g) → Mo(s) + 2 POF3(g) + 4 PF3(g)", "electronic energy, and free energy at 200, 300 and 400 °C with each gas at 1 bar, in eV": {"rev-vdW-DF2": [-2.48, -5.91, -6.56, -7.19], "r²SCAN+rVV10": [-1.89, -5.31, -5.96, -6.59], "optB88-vdW": [-2.37, -5.79, -6.44, -7.08], "RPBE": [-3.3, -6.72, -7.37, -8.01]}, "agreement": "The functionals agree on the sign at 300 °C, where they differ by up to 1.41 eV, or 21% of its mean size.", "by_other_methods": {"about": "Enthalpy at 298 K, partly from measurement. The gases and the solid's free atoms are in each method, in Gaussians, with rev-vdW-DF2's vibrations. The atoms condense by their elements' measured enthalpies of sublimation (CRC Handbook, 2000), and a compound forms from its elements in rev-vdW-DF2. It has no spin–orbit coupling, whose lowering of a heavy atom would put deposition further downhill. No rate or simulation uses it. Against the tabulated enthalpies of 12 reductions of gaseous halides and oxides by H₂, the mean absolute error was 0.46 eV (20% of the mean size) in ωB97M-V, 0.55 (23%) in ωB97M(2) and 0.35 (15%) in CCSD(T). So ωB97M-V missed our pass mark (0.5 eV and 15%). On the 26 reactions by which the slabs' methods were checked, the mean absolute error was 0.72 eV (21% of the mean size) in ωB97M-V, 0.85 (25%) in ωB97M(2) and 0.32 (9.4%) in CCSD(T). On the 3 that burn ligands, the mean absolute error was 1.68 eV (2.7% of the mean size) in ωB97M-V, 1.68 (2.7%) in ωB97M(2) and 0.32 (2.1%) in CCSD(T) (on the 1 that gave a value). No scored case had Rh or Ir.", "enthalpy_at_25_°C_eV": {"ωB97M-V": -3.55, "ωB97M(2)": -2.9}}}, "doses": [{"dose": "Mo(PF3)6", "sum": "Mo(PF3)6(g) + 2 O* → Mo(s) + 2 POF3(g) + 4 PF3(g)", "steps": [{"step": "Mo(PF3)6(g) → Mo(PF3)6*", "rev-vdW-DF2": [-0.44, 0.0, 2.8, 2.2, 1.9], "r²SCAN+rVV10": [-0.66, 0.0, 3.5, 3.5, 3.4], "optB88-vdW": [-0.65, 0.0, 3.5, 3.5, 3.4], "RPBE": [0.37, 0.37, -5.9, -5.0, -4.3]}, {"step": "Mo(PF3)6* → Mo(PF2)2(PF3)3* + PF3* + 2 F*", "note": "Its top isn't a converged saddle, but is held where a learned potential's was. In DFT further bonds parted beyond its top. No minimum was found for Mo(PF3)5*, whose pieces stand for it.", "rev-vdW-DF2": [-5.94, 1.02, 1.8, 3.6, 4.9], "r²SCAN+rVV10": [-6.55, 0.93, 2.8, 4.5, 5.6], "optB88-vdW": [-5.74, 0.95, 2.6, 4.3, 5.5], "RPBE": [-3.62, 2.18, -10.5, -6.5, -3.7], "log10_prefactor": 12.6}, {"step": "Mo(PF2)2(PF3)3* → Mo(PF2)(PF3)3* + PF2*", "rev-vdW-DF2": [-0.1, 0.36, 9.4, 10.0, 10.5], "r²SCAN+rVV10": [-0.05, 0.4, 9.0, 9.7, 10.2], "optB88-vdW": [-0.09, 0.37, 9.3, 9.9, 10.4], "RPBE": [-0.48, 0.39, 9.0, 9.8, 10.3], "bonds_at_the_saddle": "Mo–P 2.88 Å", "log10_prefactor": 13.2}, {"step": "Mo(PF2)(PF3)3* → Mo(PF2)(PF3)2* + PF3*", "note": "Its lowest proposed path had no saddle. Any further barrier is the height of a pose on that path over the lowest one.", "rev-vdW-DF2": [-0.24, 11.3, 11.7, 12.0], "r²SCAN+rVV10": [-0.22, 0.28, 10.7, 11.3, 11.6], "optB88-vdW": [-0.21, 0.24, 11.2, 11.7, 12.0], "RPBE": [-0.33, 0.22, 11.5, 11.9, 12.1], "log10_prefactor": 13.8}, {"step": "Mo(PF2)(PF3)2* → Mo(PF2)(PF3)* + PF3*", "note": "In DFT further bonds parted beyond its top.", "rev-vdW-DF2": [-0.74, 8.5, 9.2, 9.7], "r²SCAN+rVV10": [-0.88, 0.39, 8.4, 9.1, 9.6], "optB88-vdW": [-0.68, 8.5, 9.2, 9.7], "RPBE": [-0.68, 0.54, 6.8, 7.8, 8.5], "bonds_at_the_saddle": "Mo–F 2.53 Å", "log10_prefactor": 12.5}, {"step": "Mo(PF2)(PF3)* → Mo(PF3)* + PF2*", "rev-vdW-DF2": [0.04, 10.4, 10.8, 11.2], "r²SCAN+rVV10": [0.06, 0.34, 9.5, 10.2, 10.6], "optB88-vdW": [0.03, 0.25, 10.5, 10.9, 11.2], "RPBE": [-0.08, 10.6, 11.1, 11.4], "bonds_at_the_saddle": "Mo–P 2.75 Å", "log10_prefactor": 13.1}, {"step": "Mo(PF3)* → Mo* + PF3*", "note": "Its lowest proposed path had no saddle. Any further barrier is the height of a pose on that path over the lowest one.", "rev-vdW-DF2": [9.9, 10.3, 10.6], "r²SCAN+rVV10": [0.32, 0.33, 9.0, 9.6, 10.0], "optB88-vdW": [0.24, 0.24, 10.2, 10.6, 10.9], "RPBE": [0.25, 0.25, 10.6, 11.1, 11.3], "log10_prefactor": 12.6}, {"step": "PF3* → PF3(g)", "times": "4", "rev-vdW-DF2": [1.54, 1.54, 0.8, 3.5, 5.3], "r²SCAN+rVV10": [1.88, 1.88, -2.8, 0.5, 2.8], "optB88-vdW": [1.53, 1.53, 0.9, 3.6, 5.4], "RPBE": [0.92, 0.92, 7.5, 9.0, 10.0], "log10_prefactor": 17.1}, {"step": "PF2* + O* → PF2O*", "times": "2", "rev-vdW-DF2": [0.83, 1.36, -1.7, 0.8, 2.6], "r²SCAN+rVV10": [0.84, 1.45, -2.7, 0.0, 1.9], "optB88-vdW": [0.81, 1.36, -1.7, 0.8, 2.6], "RPBE": [0.83, 1.45, -2.7, 0.0, 1.9], "bonds_at_the_saddle": "O–P 2.13 Å", "log10_prefactor": 12.7}, {"step": "PF2O* + F* → POF3*", "times": "2", "rev-vdW-DF2": [1.47, 1.47, -3.0, -0.3, 1.6], "r²SCAN+rVV10": [1.54, 1.55, -3.9, -1.0, 1.0], "optB88-vdW": [1.51, 1.51, -3.2, -0.5, 1.5], "RPBE": [1.52, 1.52, -3.5, -0.7, 1.3], "bonds_at_the_saddle": "P–F 1.96 Å", "log10_prefactor": 12.6}, {"step": "POF3* → POF3(g)", "times": "2", "rev-vdW-DF2": [1.75, 1.75, -1.9, 1.3, 3.4], "r²SCAN+rVV10": [1.9, 1.9, -3.4, 0.0, 2.4], "optB88-vdW": [1.79, 1.79, -2.2, 1.0, 3.2], "RPBE": [0.71, 0.71, 9.2, 10.4, 11.2], "log10_prefactor": 16.7}, {"step": "Mo* → Mo(s)", "reaction_energy_eV": {"rev-vdW-DF2": -1.12, "r²SCAN+rVV10": -1.18, "optB88-vdW": -1.03, "RPBE": -0.99}}]}, {"dose": "O2", "sum": "O2(g) → 2 O*", "steps": [{"step": "O2(g) → O2*", "rev-vdW-DF2": [-1.65, 0.0, 5.2, 5.1, 5.1], "r²SCAN+rVV10": [-1.42, 0.0, 5.2, 5.1, 5.1], "optB88-vdW": [-1.7, 0.0, 5.2, 5.1, 5.1], "RPBE": [-1.24, 0.0, 5.2, 5.1, 5.1]}, {"step": "O2* → 2 O*, with no saddle by assumption", "note": "Many starts of O2* fell apart as they relaxed on the learned potential PET-MAD, so the simulation lets it split and rejoin with no saddle, beside any path that has one. DFT didn't test that.", "reaction_energy_eV": {"rev-vdW-DF2": -6.85, "r²SCAN+rVV10": -7.38, "optB88-vdW": -6.89, "RPBE": -6.29}}]}]}, "competing_reactions": {"fastest_steps_of_each_reactant_and_ligand": {"Mo(PF3)6*": [{"step": "Mo(PF3)6* → Mo(PF3)6(g)", "rev-vdW-DF2": [0.44, 0.44, 13.0, 13.1, 13.1], "r²SCAN+rVV10": [0.66, 0.66, 11.4, 12.4, 13.1], "optB88-vdW": [0.65, 0.65, 11.5, 12.5, 13.1], "RPBE": [-0.37, 0.0, 13.0, 13.1, 13.1], "log10_prefactor": 17.0}, {"step": "Mo(PF3)6* → Mo(PF2)2(PF3)3* + PF3* + 2 F*", "values": "as above"}], "O2*": [{"step": "O2* → 2 O*", "rev-vdW-DF2": [-6.85, 0.08, 11.6, 11.7, 11.8], "r²SCAN+rVV10": [-7.38, 0.05, 11.9, 12.0, 12.1], "optB88-vdW": [-6.89, 0.08, 11.6, 11.8, 11.9], "RPBE": [-6.29, 0.14, 11.0, 11.2, 11.4], "bonds_at_the_saddle": "O–O 1.30 Å", "log10_prefactor": 12.4}, {"step": "O2* → O2(g)", "rev-vdW-DF2": [1.65, 1.65, -1.2, 1.7, 3.7], "r²SCAN+rVV10": [1.42, 1.42, 1.2, 3.7, 5.4], "optB88-vdW": [1.7, 1.7, -1.8, 1.2, 3.3], "RPBE": [1.24, 1.24, 3.1, 5.3, 6.8], "log10_prefactor": 16.2}], "PF3*": [{"step": "PF3* → PF2* + F*", "rev-vdW-DF2": [-1.04, 0.27, 10.2, 10.7, 11.0], "r²SCAN+rVV10": [-1.12, 0.31, 9.7, 10.3, 10.7], "optB88-vdW": [-1.04, 0.27, 10.1, 10.6, 11.0], "RPBE": [-0.94, 0.32, 9.6, 10.2, 10.6], "bonds_at_the_saddle": "F–P 2.09 Å", "log10_prefactor": 13.0}, {"step": "PF3* → PF3(g)", "values": "as above"}]}, "the_precursor_alone": {"about": "One dose and purge of the precursor on the clean face at 400 °C, in rev-vdW-DF2's simulation.", "gases_given_off_less_taken_up_per_nm2": {}, "left_on_each_nm2": {}}, "by_thermodynamics": {"about": "Each reactant's most favourable overall reaction by itself or with the film, whatever its rate, among the calculated solids and this network's gases, by rev-vdW-DF2's free energy at 300 °C.", "Mo(PF3)6": {"reaction": "103/5 Mo(s) + Mo(PF3)6(g) → 6 Mo3P(s) + 18/5 MoF5(s)", "electronic energy, and free energy at 200, 300 and 400 °C with each gas at 1 bar, in eV": {"rev-vdW-DF2": [-4.16, -3.54, -3.38, -3.25], "r²SCAN+rVV10": [-4.66, -4.03, -3.88, -3.74], "optB88-vdW": [-4.53, -3.91, -3.76, -3.62], "RPBE": [-2.52, -1.89, -1.74, -1.6]}, "agreement": "The functionals agree on the sign at 300 °C, where they differ by up to 2.14 eV, or 67% of its mean size."}, "O2": {"reaction": "Mo(s) + O2(g) → MoO2(s)", "electronic energy, and free energy at 200, 300 and 400 °C with each gas at 1 bar, in eV": {"rev-vdW-DF2": [-6.27, -5.32, -5.13, -4.94], "r²SCAN+rVV10": [-6.48, -5.53, -5.34, -5.15], "optB88-vdW": [-6.56, -5.61, -5.42, -5.23], "RPBE": [-5.19, -4.23, -4.04, -3.86]}, "agreement": "The functionals agree on the sign at 300 °C, where they differ by up to 1.38 eV, or 28% of its mean size."}}, "decomposition_in_the_gas": {"method": "Single points in Gaussian bases in our DFT code, on PBE0-D3(BJ) structures, for the single steps that a search with the learned potential OrbMol-v2 found likeliest. Saddles have transition-state theory's rates, and bonds that break without one a ceiling, from rejoining at every collision. The rates are for 10 Pa of the vapour in 100 Pa of N2, and are forward ones alone, so less is lost where the products rejoin. Surfaces, chains and routes of several steps aren't counted, and can be far faster. Against 5 measured rates of silanes' and aluminium alkyls' eliminations at high pressure, the rates were off by a mean factor of 18.1 in ωB97M-V, 19.8 in PBE0-D3(BJ) and 86.0 in r²SCAN-D4. As free-energy barriers, in ωB97M-V, 8 differences between them of over 0.2 eV (0.68 on average) were 29% off, and 100% had the right sign. So ωB97M-V missed our pass mark (tenfold, with differences under 50% off and 85% right in sign). No transition metal's rate was checked, nor the slowing at low pressure. These rates aren't in the simulation.", "Mo(PF3)6": {"fastest_at_400_°C": "Mo(PF3)6 → Mo(PF3)5 + PF3", "log10 of a ceiling on the calculated channels' forward rate per second at 200, 300 and 400 °C": {"ωB97M-V": [0.9, 4.5, 6.5], "PBE0-D3(BJ)": [0.1, 3.7, 6.2], "r²SCAN-D4": [0.7, 4.3, 6.5], "ωB97M(2)": [-0.1, 3.6, 6.1]}}, "O2": {"fastest_at_400_°C": "O2 → 2 O", "log10 of a ceiling on the calculated channels' forward rate per second at 200, 300 and 400 °C": {"ωB97M-V": [-48.3, -38.7, -32.0], "PBE0-D3(BJ)": [-49.1, -39.4, -32.5], "r²SCAN-D4": [-51.4, -41.2, -34.1], "ωB97M(2)": [-47.9, -38.4, -31.7], "CCSD(T)": [-45.8, -36.6, -30.2]}}}}, "simulated_growth": {"about": "Simulated every 25 °C. Growth is the metal's atoms a nm² in the last cycle, and counts from 0.15. It's unlimited, as in chemical vapour deposition, if it's over 30 or if a dose of the precursor by itself still deposits over a quarter as much after 200 to 1,900 s of it, on the shared steps, which lack any traps or routes that this cycle's add. That deposit may then still be changing, by tenfold or more. What one reactant deposits otherwise is named at about that share, and etching is a net loss of the metal. Such rates assume an endless supply of gas. Self-limited growth needn't be saturated, since the cycle may clear the residues that stop a reactant by itself. A window is where growth is self-limited, the metal's share of the deposit is within 9 at.% of the film's, the precursor doesn't go on depositing with its residues, and no foreign solid is named. One is named only if it's favoured at the end of every dose (in unlimited growth, of the precursor's), among the elements and the incomplete set of compounds, nearly all binary, that were calculated. The face also has to hold over one atom a nm² of each of its foreign elements, even if only in whole ligands, so a solid may be favoured within a window too. Of several, the one that gains most for each of its atoms is named, though another may be more stable. All four functionals put every checked deposition from a halide, a carbonyl or RuO4 too far uphill, by about half of its enthalpy's mean size, so a lack of growth, or etching, may be false even where they agree.", "doubt": "Near or below the simulated amounts of O*, DFT's layers rebuild the face or react, so their saturation is unsure, and a real face may go on reacting.", "rev-vdW-DF2": {"outcomes": {"50 to 650 °C": "no growth of Mo, with solid MoO2 favoured"}, "°C": [100, 150, 200, 250, 300, 350, 400], "Mo in a cycle": [0, 0, 0, 0, 0, 0, 0], "Mo from the precursor alone": [0, 0, 0, 0, 0, 0, 0], "at_400_°C_where_the_cycles_give_no_growth": {"left_on_each_nm2": {"O*": 15}, "most_limiting_step": "Mo(PF3)6* → Mo(PF2)2(PF3)3* + PF3* + 2 F*, in the dose and purge of Mo(PF3)6. Its barrier on the bare face is 1.02 eV. Made ten times faster both ways, it raises the growth a few cycles later from 1.2e-05 to 0.00012, the most of 25 tried that pile up no residue. Over the last 20 of 200 more cycles the mean growth is 8.6e-05 with that haste, and 1.2e-05 without."}}, "r²SCAN+rVV10": {"outcomes": {"50 to 650 °C": "no growth of Mo, with solid MoO2 favoured"}, "°C": [100, 150, 200, 250, 300, 350, 400], "Mo in a cycle": [0, 0, 0, 0, 0, 0, 0], "Mo from the precursor alone": [0, 0, 0, 0, 0, 0, 0], "at_400_°C_where_the_cycles_give_no_growth": {"left_on_each_nm2": {"O*": 15, "F*": 1.8, "PO*": 0.61}, "most_limiting_step": "The face is still slowly filling with F and P, of which the doses remove less than they bring."}}, "optB88-vdW": {"outcomes": {"50 to 650 °C": "no growth of Mo, with solid MoO2 favoured"}, "°C": [100, 150, 200, 250, 300, 350, 400], "Mo in a cycle": [0, 0, 0, 0, 0, 0, 0], "Mo from the precursor alone": [0, 0, 0, 0, 0, 0, 0], "at_400_°C_where_the_cycles_give_no_growth": {"left_on_each_nm2": {"O*": 16, "F*": 1.4, "PO*": 0.47}, "most_limiting_step": "The face is still slowly filling with F, of which the doses remove less than they bring."}}, "RPBE": {"outcomes": {"50 to 650 °C": "no growth of Mo, with solid Mo4O11 favoured"}, "°C": [100, 150, 200, 250, 300, 350, 400], "Mo in a cycle": [0, 0, 0, 0, 0, 0, 0], "Mo from the precursor alone": [0, 0, 0, 0, 0, 0, 0], "at_400_°C_where_the_cycles_give_no_growth": {"left_on_each_nm2": {"O*": 14}}}, "rev-vdW-DF2, if every adsorbate crowds every other": {"50 to 650 °C": "no growth of Mo, with solid MoO2 favoured"}, "rev-vdW-DF2, if a metal atom can join or leave the film with one halogen, as at a kink": {"50 to 650 °C": "no growth of Mo, with solid MoO2 favoured"}}, "one_simulated_cycle": {"about": "Cycle 100 of rev-vdW-DF2's simulation at 400 °C, on each nm². Only the largest amounts are given.", "doses": [{"dose": "Mo(PF3)6", "gases_given_off_less_taken_up": {"O2(g)": 0.025}, "left_after_its_purge": {"O*": 15}}, {"dose": "O2", "gases_given_off_less_taken_up": {"O2(g)": -0.026}, "left_after_its_purge": {"O*": 15}}]}, "simulated_window_up_to_400_°C": {"rev-vdW-DF2": "none", "r²SCAN+rVV10": "none", "optB88-vdW": "none", "RPBE": "none", "agreement": "No functional has one.", "rev-vdW-DF2, if every adsorbate crowds every other": "none", "rev-vdW-DF2, if a metal atom can join or leave the film with one halogen, as at a kink": "none"}}